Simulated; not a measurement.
{"formula": "HfReSi", "space_group": "P-62m", "property": "vacancy", "of": {"defect": "Re vacancy", "charge": 0}, "method": {"name": "r²SCAN supercell, relaxed in a fixed cell", "program": "dft", "known_error": "In 25 pure metals the vacancy's energy was 0.3 eV from the measured one on average and up to 1.1 eV off; no alloy or metallic compound was checked, and of magnetic compounds only two oxides, whose O vacancies were 0.3 and 0.9 eV too high."}, "notes": ["It is in a supercell of 54 atoms that repeats every 9.7 Å.", "In the compound the chemical potential of Re is at most its element's, and wherever it is lower, the vacancy costs less by as much.", "The values leave out spin–orbit coupling."], "values": {"formation_energy_with_its_atom_put_in_its_element_eV": 2.59, "the_same_with_no_atom_moved_eV": 2.88, "element_as": "hcp Re (space group P6_3/mmc)", "change_of_net_moment_muB": 0.0}, "structure": {"cell": {"a": 6.936, "c": 3.382}, "sites": [["Hf", "3f", 0.4027, 0, 0], ["Re", "3g", 0.7445, 0, 0.5], ["Si", "1a", 0, 0, 0], ["Si", "2d", "1/3", "2/3", 0.5]], "relaxed_in": "r²SCAN", "starting_structure": "a calculated one from the Materials Project"}, "ground_state": {"method": "r²SCAN", "program": "dft", "energy_above_hull_meV_per_atom": 0, "magnetic_order": "none"}, "notes_on_the_results": {"notes": ["Relaxing moves the nearest atoms: 4 Si by between 0.15 Å inwards and 0.05 Å outwards; 2 Hf by 0.03 Å inwards.", "A learned potential (PET-OMat) gave DFT its first guess, and found no other low minimum by pushing the atoms around this vacancy."]}, "run_times": {"this_property": ["The learned potential PET-OMat, relaxations of a supercell with a vacancy (53 atoms, 1 defect position): 20 s on 16 vCPUs (Intel Xeon).", "r²SCAN relaxation in a fixed cell, 2 runs (3×3×3 k-mesh, 5 steps): 56 s (54 atoms) and 67 s (53 atoms) on 16 vCPUs (AMD EPYC).", "r²SCAN single point, 5 runs: from 35 s (53 atoms, 3×3×3 k-mesh) to 2.7 min (53 atoms, 175 k-points) on 16 vCPUs (AMD EPYC), summing to 6.8 min.", "r²SCAN single point (9 atoms, 162 k-points): 11 s on 4 vCPUs (AMD EPYC).", "Together these used 2.5 vCPU-hours.", "Its runs, timed or not, include those on the perfect crystal, but not any shared ones behind its element's energy."]}}